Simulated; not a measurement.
{"formula": "C8H12FeK2N12", "space_group": "R-3", "property": "effective masses", "method": {"name": "r²SCAN+rVV10 without spin–orbit coupling or phonons, as the bare bands' conductivity masses, averaged over each edge's carriers at 300 K", "program": "The DFT code and BoltzTraP2 26.3.1"}, "notes": ["A carrier's mass is the harmonic mean over directions.", "The distance to the next band is the least at one k-point, among the states within 0.1 eV of the edge.", "A density-of-states mass gives the effective density of states at 300 K, and can lie under the conductivity mass where a band isn't parabolic.", "Coordinates of k are in the reciprocal axes of the conventional cell.", "The remaining notes are on the crystal's structure and ground state.", "The gap in r²SCAN+rVV10 is typically 20 to 30% too narrow, by our tests."], "caution": "Some of these results are doubtful; see the notes after them.", "structure": {"cell": {"a": 8.243, "c": 20.991}, "sites": [["K", "6c", 0, 0, 0.1787], ["Fe", "3a", 0, 0, 0], ["C", "6c", 0, 0, 0.4119], ["C", "18f", 0.0711, 0.2125, 0.9484], ["N", "18f", 0.0083, 0.5616, 0.4183], ["N", "18f", 0.0316, 0.1749, 0.4127], ["H", "18f", 0.0501, 0.5492, 0.0782], ["H", "18f", 0.0741, 0.8, 0.5956]], "relaxed_in": "r²SCAN+rVV10", "starting_structure": "a calculated one from the Materials Cloud three-dimensional crystals database, as copied in the data set Massive Atomic Diversity"}, "values": {"electron_mass_mₑ": 5.8, "electron_masses_by_direction_mₑ": {"in the ab plane": 10, "along c": 3.2}, "electron_density_of_states_mass_mₑ": 12, "effective_density_of_conduction_states_at_300_K_per_cm3": 1.1e+21, "conduction_bottom_at": "zone-boundary point k = (0, 0.5, 1)", "distance_to_the_next_conduction_band_eV": 0.27, "hole_mass_mₑ": 29, "hole_masses_by_direction_mₑ": {"in the ab plane": 37, "along c": 21}, "hole_density_of_states_mass_mₑ": 24, "effective_density_of_valence_states_at_300_K_per_cm3": 2.9e+21, "valence_top_at": "zone-boundary point k = (0, 0.5, 1)", "distance_to_the_next_valence_band_eV": 0.0}, "ground_state": {"method": "r²SCAN+rVV10", "program": "dft", "energy_above_hull_meV_per_atom": 56, "magnetic_order": "none"}, "notes_on_the_results": {"on_the_method": {"known_error": "We have no test on bands as narrow as its electrons' and holes', whose masses depend strongly on the functional, and whose real carriers often hop as small polarons."}}, "run_times": {"this_property": ["r²SCAN+rVV10 single point with band energies, 5 runs (35 atoms, 3×3×3 k-mesh): from 9 s (bands at 45 k-points) to 31 s (bands at 320 k-points) on 16 vCPUs (AMD EPYC), summing to 89 s.", "r²SCAN+rVV10 single point with band energies (35 atoms, 3×3×3 k-mesh, bands at 1 k-point): 10 s on 4 vCPUs (AMD EPYC).", "BoltzTraP2, band interpolation and Boltzmann transport (35 atoms, 9 bands, 217 irreducible k-points): 5 s on 4 vCPUs (AMD EPYC).", "Together these used 25 vCPU-minutes."]}}